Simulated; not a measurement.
{"formula": "Sn0.738Zr0.262O2", "space_group": "P4_2/mnm", "property": "random alloy", "of": {"alloy": "Sn1-xZrxO2", "x": 0.262}, "method": {"name": "r²SCAN on a special quasirandom cell of 126 atoms, at 0 K and without the entropy of mixing; the gap is HSE06's without spin–orbit coupling, self-consistent on one k-point, plus what a dense mesh adds in the end members, and with degenerate band edges averaged", "program": "The DFT code, and icet 4.0 for the arrangement", "known_error": "In our tests on 31 oxides and halides of Zn, Cd, Ga, In, Ge, Sn or Sb, HSE06's gap was nearly always narrower than the measured one, by 0.55 eV on average; in 15 alloys, mostly of tetrahedral semiconductors, its bowing was 0.2 eV off on average."}, "notes": ["The distances are means over each shared site's 6 nearest atoms."], "caution": "Some of these results are doubtful; see the notes after them.", "values": {"band_gap_eV": 3.64, "band_gap_with_spin_orbit_eV": 3.64, "gap_type": "direct", "valence_top_at": "Γ", "conduction_bottom_at": "Γ", "bowing_at_this_x_eV": -0.92, "end_members_gaps_in_this_structure_eV": {"SnO2": 2.84, "ZrO2": 5.21}, "mixing_energy_meV_per_atom": 14.9, "interaction_parameter_eV_per_shared_site": 0.232, "formation_energy_eV_per_atom": -2.328, "density_g_per_cm3": 6.45, "volume_Å3_per_atom": 12.31, "volume_above_vegards_law_percent": 0.2, "mean_nearest_neighbour_distances_Å": {"Sn–O": 2.07, "Zr–O": 2.1}}, "structure": {"cell": {"a": 4.79, "c": 3.219}, "sites": [[{"Sn": 0.738, "Zr": 0.262}, "2a", 0, 0, 0], ["O", "4f", 0.3056, 0.3056, 0]], "relaxed_in": "r²SCAN", "starting_structure": "one between the relaxed SnO2 and ZrO2, both begun in the structure of SnO2, which is a measured one from the Crystallography Open Database"}, "ground_state": {"method": "r²SCAN", "program": "dft", "energy_above_hull_meV_per_atom": 31}, "notes_on_the_results": {"notes": ["The gap lies 0.2 eV above the line between the end members', and may be too wide by about as much, since so small a cell lacks the larger clusters that would narrow it. The bowing is in the same doubt.", "Among measured and predicted phases the hull is of SnO2 (P4_2/mnm) and ZrO2 (P2_1/c), and lies 16 meV per atom below the end members in this structure, from which the mixing energy is taken.", "The structure is the supercell's average, in SnO2's symmetry, and the atoms lie up to 0.06 Å from its sites. A learned potential took the relaxation's first steps, and DFT finished it.", "The formation energy is relative to grey Sn, ω-Zr (lower in r²SCAN than its usual form) and O₂ molecules."]}, "run_times": {"this_property": ["r²SCAN single point, 4 runs (6 atoms): from 4 s (72 k-points) to 11 s (168 k-points) on 4 vCPUs, summing to 29 s.", "r²SCAN relaxation (6 atoms, 175 k-points, 5 steps): 5 s on 4 vCPUs (Intel Xeon).", "r²SCAN single point with band energies, 2 runs (6 atoms, 175 k-points): 4 s (bands at 3 k-points) and 9 s (bands at 93 k-points) on 4 vCPUs (Intel Xeon).", "r²SCAN+SOC single point with band energies (6 atoms, 72 k-points, bands at 9 k-points): 6 s on 4 vCPUs (Intel Xeon).", "The learned potential PET-MAD, first guess at the structure, which DFT may not use (6 atoms): 10 s on 4 vCPUs (AMD EPYC).", "r²SCAN single point, 4 runs (6 atoms): from 4 s (175 k-points, spin-polarised) to 5 s (504 k-points) on 4 vCPUs (Intel Xeon), summing to 17 s.", "r²SCAN relaxation, 3 runs (6 atoms): from 4 s (72 k-points, 2 steps) to 6 s (54 k-points, 7 steps) on 4 vCPUs (Intel Xeon), summing to 15 s.", "r²SCAN relaxation (126 atoms, 2×2×2 k-mesh, 5 steps): 1.7 min on 16 vCPUs (Intel Xeon).", "r²SCAN single point with band energies, 4 runs (6 atoms): from 3 s (175 k-points, bands at 24 k-points) to 4 s (175 k-points, bands at 93 k-points) on 4 vCPUs (Intel Xeon), summing to 13 s.", "r²SCAN single point with band energies (126 atoms, 1 k-point, bands at 1 k-point): 12 s on 16 vCPUs (Intel Xeon).", "The learned potential PET-MAD, relaxations of the shaken end members, with the choice of their supercell (126 atoms): 34 s on 4 vCPUs (Intel Xeon).", "HSE06 single point with band energies, 4 runs (6 atoms, bands at 4 k-points): from 5 s (175 k-points) to 10 s (21 k-points) on 16 vCPUs, summing to 31 s.", "icet and the learned potential PET-MAD, search for a special quasirandom structure, and its relaxation to start DFT from (126 atoms): 48 s on 4 vCPUs (Intel Xeon).", "r²SCAN+SOC single point with band energies, 2 runs (6 atoms, 21 k-points, bands at 4 k-points): 5 s each on 4 vCPUs (Intel Xeon).", "HSE06 single point with unfolded bands (126 atoms, 1 k-point, bands at 1 k-point): 20 min on 16 vCPUs (Intel Xeon).", "Together these used 6.1 vCPU-hours.", "Of these, the runs added for a random alloy's supercell (methods run: r²SCAN, a learned potential, HSE06, r²SCAN+SOC) used 6.1 vCPU-hours.", "A calculation may also rest on runs that weren't added for it.", "Its runs, timed or not, include those on its pure end members."]}}